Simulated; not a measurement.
{"formula": "Ni5Zn2As", "space_group": "I4/mmm", "property": "Bader charges", "method": {"name": "r²SCAN, with Bader's analysis of the density", "program": "our DFT code", "known_error": "In our tests on over 100 crystals, our DFT code's and VASP's mean charges of an element differed by 0.01 e in the median, and by about 0.3 e at most, in perchlorates, where our DFT code's match a calculation with all the electrons."}, "notes": ["Sites are numbered by element in the order of the structure's list, and are given only where an element's atoms differ by 0.05 e or more.", "A Bader charge is not an oxidation state: in a salt it's usually smaller, and in an alloy it also counts how the atoms share the space.", "Our own script averages the atoms' charges, and gives any maximum of the density on a bond between two like atoms of a non-metal or metalloid to those atoms.", "Electrons between the atoms, as in an electride, count as an atom's unless the density has a maximum there."], "values": {"mean_charges_e": {"Ni": -0.06, "Zn": 0.23, "As": -0.19}, "charges_of_unlike_sites_e": {"Ni1": 0.04, "Ni2": -0.08}, "mean_basin_volumes_Å3": {"Ni": 11.0, "Zn": 11.1, "As": 14.1}}, "structure": {"cell": {"a": 3.629, "c": 13.839}, "sites": [["Ni", "2a", 0, 0, 0], ["Ni", "8g", 0, 0.5, 0.1226], ["Zn", "4e", 0, 0, 0.2463], ["As", "2b", 0, 0, 0.5]], "relaxed_in": "r²SCAN", "starting_structure": "a calculated one from the Alexandria database"}, "ground_state": {"method": "r²SCAN", "program": "our DFT code", "energy_above_hull_meV_per_atom": 53, "magnetic_order": "none"}, "run_times": {"this_property": ["Our DFT code, r²SCAN single point with Bader charges (8 atoms, 1,125 k-points): 28 s on 4 vCPUs (AMD EPYC)."]}}